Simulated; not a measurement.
{"formula": "Rb2CdP2Se6", "space_group": "P2_1/c", "property": "Bader charges", "method": {"name": "r²SCAN+rVV10, with Bader's analysis of the density", "program": "our DFT code", "known_error": "In our tests on over 100 crystals, our DFT code's and VASP's mean charges of an element differed by 0.01 e in the median, and by about 0.3 e at most, in perchlorates, where our DFT code's match a calculation with all the electrons."}, "notes": ["A Bader charge is not an oxidation state: in a salt it's usually smaller, and in an alloy it also counts how the atoms share the space.", "Our own script averages the atoms' charges, and gives any maximum of the density on a bond between two like atoms of a non-metal or metalloid to those atoms.", "The remaining notes are on the crystal's structure and ground state.", "The gap in r²SCAN+rVV10 is typically 20 to 30% too narrow, by our tests."], "structure": {"cell": {"a": 6.638, "b": 12.644, "c": 9.325, "beta": 125.24}, "sites": [["Rb", "4e", 0.2758, 0.1816, 0.5171], ["Cd", "2a", 0, 0, 0], ["P", "4e", 0.351, 0.5409, 0.3732], ["Se", "4e", 0.0446, 0.0713, 0.7331], ["Se", "4e", 0.2423, 0.6801, 0.4522], ["Se", "4e", 0.4707, 0.0729, 0.2587]], "relaxed_in": "r²SCAN+rVV10", "starting_structure": "a calculated one from the Materials Project"}, "values": {"mean_charges_e": {"Rb": 0.84, "Cd": 0.88, "P": 0.43, "Se": -0.57}, "mean_basin_volumes_Å3": {"Rb": 29.1, "Cd": 18.5, "P": 14.7, "Se": 35.6}}, "ground_state": {"method": "r²SCAN+rVV10", "program": "our DFT code", "energy_above_hull_meV_per_atom": 0, "magnetic_order": "none"}, "run_times": {"this_property": ["Our DFT code, r²SCAN+rVV10 single point with Bader charges (22 atoms, 60 k-points): 32 s on 16 vCPUs (AMD EPYC)."]}}